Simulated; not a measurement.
{"formula": "Mn3SnN", "space_group": "Pm-3m", "property": "dilute substitutional solute", "of": {"solute": "Ni"}, "method": {"name": "r²SCAN supercell, relaxed in a fixed cell and corrected for its strain", "program": "dft", "known_error": "In pure non-magnetic metals, plain r²SCAN missed 22 measured heats of solution by 0.13 eV on average and up to 0.5, 32 changes of volume by 0.6 Å³ and up to 3.8, with transition metals' the worst, and 18 bindings with a vacancy by 0.07 eV and up to 0.2, and all three heats at saturation were 0.3 to 0.7 eV too high; no compound was checked; no magnet was checked in this functional."}, "notes": ["One atom of Ni took the place of one of Mn or Sn or N in an antiferromagnetic supercell of 60 atoms that repeats every 10.0 Å, and the atoms were relaxed in the fixed cell. Each of three unlike sites was calculated.", "The values leave out spin–orbit coupling.", "The remaining notes are on the crystal's structure and ground state.", "A non-collinear magnetic order, of which none was calculated, may be lower.", "r²SCAN can give a metal moments that are too large, or that the real one lacks, and can choose the wrong order.", "r²SCAN's large moments on Mn made several metals' volumes over 5% too large in our tests."], "caution": "The crystal's structure or ground state is in some doubt; see the notes after the results.", "values": {"replaces": "Mn", "heat_of_solution_from_its_element_eV": 0.41, "chemical_potential_of_the_replaced_atom_for_that_heat_from_its_element_eV": -0.13, "heat_of_solution_at_saturation_eV": 0.88, "change_of_volume_Å3_per_solute_atom": -4.7, "solute_moment_μB": 0.3}, "structure": {"cell": {"a": 4.087}, "sites": [["Mn", "3c", 0, 0.5, 0.5], ["Sn", "1a", 0, 0, 0], ["N", "1b", 0.5, 0.5, 0.5]], "relaxed_in": "r²SCAN", "starting_structure": "a measured one from the Crystallography Open Database"}, "ground_state": {"method": "r²SCAN", "program": "dft", "energy_above_hull_meV_per_atom": 0, "magnetic_order": "antiferromagnetic", "kind_of_order_is_decided_in_this_method": false}, "notes_on_the_results": {"notes": ["Its heat of solution on Mn is 0.41 eV, counted from ferromagnetic fcc Ni (space group Fm-3m). That is for the growth of the host that favours the solute most, with a chemical potential, counted from the element at 0 K, of −0.13 eV for Mn, in equilibrium with elemental Sn and solid Mn₃N₂ from the Materials Project. The heat would be 0.58 eV on Sn and 1.49 eV on N, in the growth that favours each. So those differences needn't be site preferences. The Ni prefers the site of Mn to that of Sn by 0.31 eV where the host is grown poorest in Mn, and the site of Mn to that of Sn by 0.08 eV where it is poorest in Sn or N. At saturation the heat on Mn is 0.88 eV, with chemical potentials, counted from the elements at 0 K, of −0.47 eV for Ni and −0.13 eV for Mn, in equilibrium with elemental Sn, solid Mn₃N₂ from the Materials Project and solid MnNiSn from our own calculations. That heat depends on how stable solid MnNiSn really is, for which only a predicted structure was used. The higher the heat at saturation, the less dissolves.", "With the Ni on Mn, relaxing moves the nearest atoms: 2 N by 0.02 Å inwards. The Ni stays on the site, and as nearest neighbours has 2 N at 2.02 Å. By the cell's stress and the host's bulk modulus, each atom of Ni would shrink the crystal by 4.7 Å³, or 35% of a mean atom's volume. The Ni has a moment of 0.29 μB. A real solute's may fluctuate or be screened, which this calculation can't show, and its size and heat depend on it. The cell has a net moment of 2.51 μB, against the solute's.", "On Sn the Ni would change the volume by −11.0 Å³, has a moment of 0.26 μB, and has 12 Mn at 2.80 to 2.83 Å. On N it would change the volume by +27.3 Å³, has next to no moment, and has 6 Mn at 2.29 Å.", "No site between the atoms was calculated. Each cell was relaxed again after the Ni had been pushed 0.3 Å off its place, so that no symmetry could hold it. That gained no more than 0.02 eV. A lower form may still have been missed. Zero-point motion and the entropy of vibrations are left out.", "The remaining notes are on the crystal's structure and ground state.", "The magnetic order is undecided, since the lowest states are too close to rank with confidence.", "In its magnetic order, a distortion strains the crystal by up to 2.7%, which is averaged out in the structure that is given."]}, "run_times": {"this_property": ["Choice of a supercell: 2 s on 16 vCPUs (AMD EPYC).", "r²SCAN single point, 12 runs (spin-polarised): from 71 s (60 atoms, 3×3×3 k-mesh) to 13 min (60 atoms, 210 k-points) on 16 vCPUs (AMD EPYC), summing to 42 min.", "r²SCAN relaxation in a fixed cell, 9 runs (60 atoms, 3×3×3 k-mesh, spin-polarised): from 81 s (4 steps) to 4.8 min (7 steps) on 16 vCPUs (AMD EPYC), summing to 24 min.", "Together these used 18 vCPU-hours.", "Its runs, timed or not, include those on the perfect crystal, but not any shared ones behind its elements' energies and its competing phases."]}}